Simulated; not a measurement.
{"formula": "Y2MnF8", "space_group": "C2/m", "property": "phonon spectrum", "method": {"name": "harmonic phonons by finite displacements in r²SCAN+U", "program": "The DFT code for the forces and phonopy 4.13 for the interpolation, with our own scripts for the force constants and sums", "known_error": "In our tests of r²SCAN on magnetic insulators, mostly with a U, the highest optical frequency at Γ, without any longitudinal shift, was typically 1% from the measured one and at worst 35% (17 crystals), and the entropy, which lacks the spins' part, up to 22% too low (4)."}, "notes": ["The force constants are from frozen waves at 8 distinct wavevectors, on a superlattice that is at least 7 Å across.", "Its magnetic state has less symmetry than its space group, as has any distortion that comes with it, which can split modes, and where it makes two kinds of one named point, the softer is listed.", "The LO–TO splitting is from Born charges and ε∞ found by perturbation theory with PBEsol+U, on the crystal as relaxed in PBEsol+U, with a U of 3.9 eV on Mn, so the longitudinal modes and the highest frequency are less sure than the rest.", "The optical frequencies at Γ are without the shift of the longitudinal modes.", "On a superlattice under 10 Å across the displacements may be off by 5% or more, since it has few of the long waves on which they rest.", "The sums over the modes are given whether or not the crystal survives to each temperature, and leave out anharmonicity, thermal expansion and the spins' part.", "An instability between the calculated wavevectors could be missed, as could a weak one to a uniform strain.", "The Debye temperature is that of a Debye spectrum with the same mean frequency, and can lie far from the usual one, which rests on the sound waves.", "The dispersion's lines are in the reciprocal axes of the conventional cell, and run from Γ up to the wave that doubles the primitive cell. A point with * is interpolated, which is least sure for the lowest branches, and can make a real mode imaginary. At ζ = 0 the longitudinal modes have their shift for that direction. On a superlattice under 10 Å across, a low mode with * can be off by half or more, as one was in our test of HfVGe. The moments make some equivalent directions unlike. Each line is only one of those, and its indices don't say which.", "Wavevectors q are in the reciprocal axes of the conventional cell.", "The remaining notes are on the crystal's structure and ground state.", "In our tests on five chlorides and bromides, the gap in r²SCAN with a U was up to 1.5 eV too narrow. We have tested no fluoride, whose gap may be several eV too narrow.", "r²SCAN+U can choose the wrong magnetic order, or give one to a crystal that really has none."], "structure": {"cell": {"a": 14.352, "b": 3.612, "c": 5.321, "beta": 109.79}, "sites": [["Y", "4i", 0.3262, 0, 0.317], ["Mn", "2a", 0, 0, 0], ["F", "4i", 0.0936, 0, 0.4305], ["F", "4i", 0.1773, 0, 0.9619], ["F", "4i", 0.2813, 0, 0.676], ["F", "4i", 0.4596, 0, 0.1814]], "relaxed_in": "r²SCAN+U (U = 1.7 eV on Mn)", "starting_structure": "a calculated one from the Alexandria database"}, "values": {"has_imaginary_modes": false, "highest_frequency_cm-1": 521, "optical_frequencies_at_gamma_cm-1": [93, 130, 139, 146, 169, 173, 173, 207, 210, 226, 231, 237, 260, 262, 270, 278, 282, 300, 328, 330, 341, 341, 357, 360, 370, 370, 393, 435, 453, 483], "highest_longitudinal_frequency_at_gamma_cm-1": 521, "frequencies_at_zone_boundary_cm-1": {"q = (0, 0, 1/2)": [52, 92, 93, 108, 113, 123, 133, 151, 176, 190, 192, 206, 211, 230, 239, 240, 259, 272, 296, 301, 308, 317, 319, 335, 372, 374, 379, 382, 391, 438, 438, 475, 505], "q = (1, 0, 1/2)": [62, 72, 99, 102, 113, 125, 145, 151, 168, 173, 188, 209, 222, 230, 258, 268, 272, 273, 276, 281, 304, 306, 326, 334, 348, 375, 386, 388, 395, 424, 442, 485, 507], "q = (1, 0, 0)": [68, 77, 78, 92, 97, 119, 148, 159, 174, 188, 209, 217, 235, 238, 242, 242, 262, 272, 306, 312, 318, 321, 332, 341, 342, 359, 374, 382, 397, 432, 439, 462, 492], "q = (1/2, 1/2, 1/2)": [68, 106, 121, 138, 153, 157, 168, 168, 177, 178, 181, 209, 213, 231, 232, 246, 254, 275, 290, 296, 309, 310, 322, 343, 344, 365, 372, 395, 395, 410, 421, 475, 478], "q = (1/2, 1/2, 0)": [68, 104, 119, 151, 162, 162, 169, 174, 174, 186, 200, 207, 209, 210, 235, 243, 244, 264, 284, 284, 289, 308, 334, 353, 359, 360, 372, 391, 420, 435, 435, 456, 457]}, "dispersion_cm-1": {"(ζ, 0, 0)": {"ζ = 0": [0, 0, 0, 130, 134, 139, 153, 169, 173, 174, 209, 210, 226, 231, 237, 260, 270, 278, 282, 300, 325, 328, 341, 341, 357, 359, 370, 370, 393, 435, 441, 453, 491], "ζ = 1/2*": [40, 44, 48, 115, 119, 138, 145, 161, 174, 183, 208, 221, 227, 232, 237, 250, 262, 280, 295, 308, 317, 325, 337, 341, 350, 358, 371, 378, 395, 433, 440, 458, 491], "ζ = 1": [68, 77, 78, 92, 97, 119, 148, 159, 174, 188, 209, 217, 235, 238, 242, 242, 262, 272, 306, 312, 318, 321, 332, 341, 342, 359, 374, 382, 397, 432, 439, 462, 492]}, "(0, ζ, 0)": {"ζ = 0": [0, 0, 0, 93, 131, 139, 146, 169, 173, 173, 207, 210, 226, 237, 255, 262, 270, 278, 282, 300, 328, 330, 341, 341, 352, 360, 370, 370, 393, 435, 453, 473, 483], "ζ = 1/2*": [68, 101, 123, 151, 162, 164, 172, 172, 177, 180, 199, 202, 210, 212, 234, 238, 256, 263, 281, 283, 294, 312, 329, 346, 357, 364, 384, 384, 420, 434, 436, 454, 459], "ζ = 1": [68, 77, 78, 92, 97, 119, 148, 159, 174, 188, 209, 217, 235, 238, 242, 242, 262, 272, 306, 312, 318, 321, 332, 341, 342, 359, 374, 382, 397, 432, 439, 462, 492]}, "(0, 0, ζ)": {"ζ = 0": [0, 0, 0, 95, 130, 139, 146, 169, 173, 173, 210, 226, 231, 237, 244, 260, 264, 270, 282, 300, 315, 328, 341, 341, 345, 357, 367, 370, 393, 435, 453, 464, 505], "ζ = 1/4*": [52, 62, 74, 97, 124, 125, 136, 154, 171, 184, 198, 214, 232, 232, 244, 250, 258, 276, 295, 296, 301, 324, 335, 339, 356, 366, 368, 384, 390, 438, 447, 469, 505], "ζ = 1/2": [52, 92, 93, 108, 113, 123, 133, 151, 176, 190, 192, 206, 211, 230, 239, 240, 259, 272, 296, 301, 308, 317, 319, 335, 372, 374, 379, 382, 391, 438, 438, 475, 505]}}, "density_of_states": {"bin_width_cm-1": 40, "percent_of_modes": [0, 4, 5, 10, 13, 13, 10, 10, 10, 10, 6, 6, 2]}, "mean_frequency_cm-1": 266, "mean_frequency_by_element_cm-1": {"Y": 197, "Mn": 159, "F": 296}, "debye_temperature_of_the_mean_frequency_K": 510, "widest_gap_cm-1": 0, "zero_point_energy_meV_per_atom": 49.4, "vibrational_free_energy_meV_per_atom": {"50 K": 49, "100 K": 48, "200 K": 37, "298 K": 17, "600 K": -84, "1000 K": -276}, "vibrational_entropy_J_per_K_mol_atoms": {"50 K": 1.4, "100 K": 5.6, "200 K": 15.5, "298 K": 23.4, "600 K": 39.5, "1000 K": 51.9}, "isochoric_heat_capacity_J_per_K_mol_atoms": {"50 K": 3.1, "100 K": 9.9, "200 K": 18.3, "298 K": 21.4, "600 K": 24.0, "1000 K": 24.6}, "isochoric_specific_heat_at_298_K_J_per_g_K": 0.613, "mean_on_site_force_constant_N_per_m": {"Y": 252, "Mn": 102, "F": 111}, "rms_displacement_along_one_axis_at_298_K_Å": {"Y": 0.074, "Mn": 0.106, "F": 0.098}, "rms_displacement_along_one_axis_at_0_K_Å": {"Y": 0.036, "Mn": 0.05, "F": 0.06}, "rms_displacement_by_axis_at_298_K_Å": {"Y": {"a": 0.082, "b": 0.063, "c": 0.071}, "Mn": {"a": 0.142, "b": 0.081, "c": 0.092}, "F": {"a": 0.104, "b": 0.09, "c": 0.098}}}, "ground_state": {"method": "r²SCAN+U", "program": "dft", "energy_above_hull_meV_per_atom": 47, "magnetic_order": "antiferromagnetic"}, "notes_on_the_results": {"notes": ["The zone's boundary is listed only where a wave doubles the cell. The softest mode there has 40% of its kinetic energy on Y, 32% on Mn and 29% on F. Mn moves furthest.", "The spectrum has no gap wider than 6 cm⁻¹.", "The forces are those of its calculated antiferromagnetic order at 0 K."]}, "run_times": {"this_property": ["r²SCAN+U single point, 163 runs (spin-polarised): from 14 s (22 atoms, 48 k-points) to 73 s (44 atoms, 24 k-points) on 16 vCPUs, summing to 1.7 h.", "PBEsol+U single point, 2 runs (22 atoms, spin-polarised): 9 s (48 k-points) and 18 s (168 k-points) on 16 vCPUs (Intel Xeon).", "PBEsol+U relaxation (22 atoms, 48 k-points, spin-polarised, 7 steps): 16 s on 16 vCPUs (Intel Xeon).", "PBEsol+U single point with band energies, 2 runs (22 atoms, 168 k-points, spin-polarised): 23 s (bands at 51 k-points) and 40 s (bands at 179 k-points) on 16 vCPUs.", "PBEsol+U DFPT permittivity and Born charges with their ground state (22 atoms, 48 k-points, further k-points of its own for the field's response, spin-polarised): 65 s on 16 vCPUs (Intel Xeon).", "phonopy, phonon spectrum and thermal properties from given force constants (11 atoms): 14 s on 4 vCPUs (Intel Xeon).", "phonopy, phonon density of states from given force constants (11 atoms): 6 s on 4 vCPUs (Intel Xeon).", "phonopy, phonon dispersion from given force constants (11 atoms): 2 s on 4 vCPUs (Intel Xeon).", "Together these used 29 vCPU-hours."]}}